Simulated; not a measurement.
{"fragment": "Rh(CH2CHCHCH2)Cp", "formula": "RhC9H11", "covered_by": "O*, 16 in the cell, or 10.2 a nm²", "abbreviations": {"Cp": "cyclopentadienyl, C5H5"}, "face": "Rh(111)", "about": "Part of a network of reactions for the thermal atomic layer deposition of Rh on itself. The slab was cut from the crystal at rev-vdW-DF2's lattice (a = 3.811 Å), and is 6.6 Å thick, with its lowest 50% of atoms held. In rev-vdW-DF2's tests of this slab with Cl, CO and an adatom, a finer k-mesh than the energies' moved an energy of adsorption by up to 0.01 eV (0.6%), a wider cell (where the site was the same) by 0.04 eV (2.1%), and more held layers by 0.06 eV (3.0%), where the percentages are of those energies' mean size. The clean slab has no moment in rev-vdW-DF2, but r²SCAN+rVV10 has a magnetic state that is 3 meV an atom lower, which isn't used.", "method": "Plane-wave PAW DFT in our DFT code. rev-vdW-DF2 made the structures and vibrations, from starts that learned potentials proposed, and r²SCAN+rVV10, optB88-vdW and RPBE are single points on those structures. optB88-vdW is close kin to rev-vdW-DF2, so their agreement shows little. RPBE has no dispersion, so it binds large fragments too weakly, to the slab and to each other. A star marks what is adsorbed. Energies are electronic, with no zero-point energy unless they say so. PET-MAD ran with D3 dispersion. The slab is Rh100, with its lowest 50 atoms held, in a cell of 1.57 nm² by 27.5 Å, with a dipole correction. Its k-mesh is 2×2 shifted for structures and 3×3 for energies, which are extrapolated from a Gaussian smearing of 0.2 eV. Each energy had a search for lower electronic states. rev-vdW-DF2's also tested for a magnet, and the other methods have spin only where it found one. In a bond or a structure the slab's atoms are marked (s) and the layer's (l), and z is from the slab's highest atom under the layer alone. Atoms count as bonded within 1.22 times the sum of their covalent radii plus 0.1 Å, and hollows of different stacking aren't told apart. Wavenumbers are with the slab held still, so by the reduced mass the stretch of a bond to one of its atoms is too low, by up to about half where that atom is much the lighter. The layer is held still too, so the stretch of a heavy atom's bond to one of its light atoms can be several times too low. The layer's copies are spectators, and whatever the equation names is added to them. Every structure has that same count, which stay whole on the slab but are arranged anew, and its energy is taken against the layer alone, as its own search arranged it, which needn't be the lowest way. What is added can squeeze the spectators into the rest of a small cell, which can cost more than on a wide face at this coverage. Only a metal atom that is added, bare or in a complex, may bond to spectators, and not if one of its ligands is their like. Any other bond to one counts as another species, and so as another step. Whether such a layer would form, or last at a process's temperature, isn't tested here.", "the_layer_alone_in_rev-vdW-DF2": {"copies_by_their_bonds": {"O to 3 Rh": 16}}, "known_errors": ["Against 9 binding energies of H, O and small molecules on Ru, Rh and Ir, derived from measurements, the mean absolute error was 0.33 eV (29% of the mean size) in rev-vdW-DF2, 0.49 (43%) in r²SCAN+rVV10, 0.33 (29%) in optB88-vdW and 0.29 (25%) in RPBE. In rev-vdW-DF2, all of them were too strong. RPBE's error is mostly that of NH₃ and two alkanes, which it binds too weakly or not at all. In rev-vdW-DF2, 7 differences between them of over 0.2 eV (0.61 on average) were 25% off, and 100% had the right sign. So rev-vdW-DF2 missed our pass mark (0.2 eV and 25%, with differences under 50% off and 85% right in sign). Trends between faces are barely tested. No measured case had a halogen, a precursor or a large ligand, or was on Mo or a compound.", "In all 26 whole reactions that were checked against tabulated enthalpies (of metal halides, carbonyls and RuO₄), all four methods put the way from the gaseous precursor to the film too far uphill, by a mean 1.6 to 1.9 eV a molecule (47% to 57% of the mean size). Their spread doesn't show this error, and how it's shared among the steps is unknown.", "That check is of clean faces. Among spectators only two values were checked, water's binding among O on Ru and CO's barrier to burning among O on Rh (with 0.44 of a layer, against the measured 0.5), and the mean absolute error was 0.18 eV (20% of the mean size) in rev-vdW-DF2, 0.33 (37%) in r²SCAN+rVV10, 0.18 (21%) in optB88-vdW and 0.27 (30%) in RPBE. These are too few for a pass.", "A lower arrangement may exist. A fragment that is no step's reactant has seldom had such a start.", "Of 161 random states and tops on covered faces, a search twice as long from another seed found one lower by over 0.1 eV for 29 (18%), by 1.12 eV at most, and only a higher one for 25. It found one for 1 of the 2 that had none.", "In 14 random cases with no spin in the narrower cells, VASP's r²SCAN+rVV10 gave the saddles' heights over their two ends within 0.008 eV of this program's on average (1.0% of their mean size), and 0.04 eV at worst."], "search": "The learned potential PET-MAD relaxed 56 starts, and then 32 changes to the lowest. The starts brought the free molecule down onto the layer or into a hole in it, or took its poses from the clean face, so a lower form may lie behind a barrier. One more had DFT's state on the clean face, held while the spectators settled. Some were set aside, as it broke up (2 starts); two spectators came within bonding distance (1 start). Another learned potential relaxed the lowest again. DFT relaxed 5 of the proposed structures.", "reaction": "Rh(CH2CHCHCH2)Cp(g) → Rh(CH2CHCHCH2)(Cp)*", "its_energy_eV": {"covered": {"rev-vdW-DF2": -1.59, "r²SCAN+rVV10": -2.44, "optB88-vdW": -1.63, "RPBE": 1.36, "range": "3.80 eV, 217% of their mean size (0.85 eV without RPBE)", "signs": "differ, but only by RPBE's"}, "clean": {"rev-vdW-DF2": -2.83, "r²SCAN+rVV10": -3.29, "optB88-vdW": -2.8, "RPBE": -0.57}}, "rise_from_the_clean_face_eV": {"rev-vdW-DF2": 1.24, "r²SCAN+rVV10": 0.85, "optB88-vdW": 1.18, "RPBE": 1.94, "range": "1.09 eV, 84% of their mean size (0.39 eV without RPBE)", "signs": "agree"}, "entrance": "PET-MAD pressed the molecule through the layer onto the slab and lifted it off in several ways, and DFT relaxed only the highest point of the lowest one or two, with the height of its centre held and springs that keep its bonds from stretching far, which can raise it. A point whose layer then moved by over 0.8 Å is passed over, so the easiest way in may be lower. It lay 2.3 Å from the slab, and at -0.25 eV against the free molecule in rev-vdW-DF2. So no clear barrier over the gas was seen, but the potential may hide one further in. In rev-vdW-DF2 it takes 2.5 eV/Å to hold it there, so it's on a steep slope, and the top lies elsewhere.", "in_rev-vdW-DF2": {"bonded": "Rh to 3 Rh; C to 1 Rh (×5); Rh to a spectator's O", "bonded_on_the_clean_face": "Rh to 3 Rh; C to 1 Rh (×5)", "bonds_to_the_slab_Å": {"Rh1–Rh(s)": [2.77, 2.89, 2.92], "C12–Rh(s)": [2.19], "C14–Rh(s)": [2.16], "C16–Rh(s)": [2.17], "C18–Rh(s)": [2.26], "C20–Rh(s)": [2.24]}, "own_bonds_Å": {"Rh1–C2": 2.19, "Rh1–C5": 2.15, "C2–C5": 1.41, "Rh1–C7": 2.13, "C5–C7": 1.44, "Rh1–C9": 2.15, "C7–C9": 1.42, "Rh1–C14": 2.48, "C12–C14": 1.48, "Rh1–H15": 1.83, "C14–H15": 1.15, "C14–C16": 1.48, "C16–C18": 1.43, "C12–C20": 1.43, "C18–C20": 1.47}, "bader_charge_e": 0.67, "bader_charges_e": {"Rh1": 0.55, "C2": -0.1, "C5": -0.05, "C7": -0.06, "C9": -0.08, "C12": -0.08, "C14": -0.15, "C16": -0.08, "C18": -0.08, "C20": -0.08}, "work_function_eV": {"the_layer_alone": 6.56, "with_it": 5.05}, "wavenumbers_cm-1": "64 82 98 121 133 136 166 169 180 293 318 339 351 361 371 440 465 567 587 617 757 760 762 773 826 833 856 881 904 917 922 928 931 955 980 990 1012 1044 1046 1051 1145 1173 1210 1214 1243 1309 1357 1361 1367 1412 1470 1474 2387 3029 3033 3083 3091 3096 3096 3105 3113 3119 3121", "to_the_nearest_spectators_Å": ["Rh1–O(l) 2.04", "H6–O(l) 2.19", "H17–O(l) 2.31"], "structure_Å": "Rh1 0.00 0.00 2.19; C2 0.58 1.65 3.52; H3 1.18 2.46 3.12; H4 1.00 1.14 4.40; C5 -0.81 1.66 3.29; H6 -1.28 2.48 2.75; C7 -1.58 0.47 3.54; H8 -2.61 0.42 3.18; C9 -0.89 -0.67 4.04; H10 -1.38 -1.64 3.97; H11 -0.13 -0.57 4.81; C12 3.63 -0.32 1.91; H13 3.82 0.70 2.27; C14 2.28 -0.93 1.88; H15 1.65 -0.57 2.77; C16 2.50 -2.39 1.91; H17 1.75 -3.09 2.28; C18 3.90 -2.65 1.90; H19 4.36 -3.58 2.24; C20 4.61 -1.36 1.90; H21 5.64 -1.25 2.24; Rh(s) 1.63 -0.53 -0.14; Rh(s) 0.24 1.66 -0.20; Rh(s) -1.10 -0.59 -0.28; Rh(s) 4.28 -0.56 -0.16; Rh(s) 2.98 -2.85 -0.16; O(l) -0.69 -1.70 1.31; O(l) -2.44 3.26 1.06; O(l) 0.25 -4.40 1.10"}, "doubts": ["Some of these results are doubtful; see the notes after them."], "notes_on_the_results": {"doubts": ["Rh(CH2CHCHCH2)(Cp)* has a ring that lies on the surface, and holds its Rh by only one carbon, so it's well on the way to splitting.", "Rh(CH2CHCHCH2)(Cp)* on the clean face has a ring that lies on the slab, and holds its Rh by only one carbon, so it's well on the way to splitting.", "In rev-vdW-DF2 2 of 5 starts of Rh(CH2CHCHCH2)(Cp)* on the clean face didn't stay as they were. The lowest of those became Rh(CH2CHCHCH2)* + (Cp)*, 0.44 eV below the given state, which may be short-lived."]}, "run_times": ["a search for a fragment's layers with the learned potential PET-MAD (133 atoms): 1,316 s on 16 vCPUs (AMD EPYC).", "anneals by molecular dynamics, and relaxations with a learned potential, and not DFT (116 atoms): 147 s on one shared H100.", "relaxations with a learned potential, and not DFT, 2 runs (116 to 137 atoms): 1 to 2 s each on one shared H100.", "rev-vdW-DF2 relaxation of a slab in our DFT code, 9 runs (116 to 137 atoms): 80 to 1,767 s each on 16 vCPUs (AMD EPYC, Intel Xeon).", "rev-vdW-DF2 single point on a slab in our DFT code, with a search for lower electronic states, 7 runs (116 to 137 atoms): 46 to 1,734 s each on 16 vCPUs (AMD EPYC, Intel Xeon).", "a search for a fragment's poses with the learned potential PET-MAD (121 atoms): 1,165 s on 16 vCPUs (AMD EPYC).", "a search for a fragment's poses among spectators with the learned potential PET-MAD (137 atoms): 1,156 s on 16 vCPUs (AMD EPYC).", "a search for spectators' places around a held fragment with the learned potential PET-MAD (137 atoms): 76 s on 16 vCPUs (AMD EPYC).", "r²SCAN+rVV10 single point on a slab in our DFT code, with a search for lower electronic states, 4 runs (116 to 137 atoms): 272 to 560 s each on 16 vCPUs (AMD EPYC).", "optB88-vdW single point on a slab in our DFT code, with a search for lower electronic states, 4 runs (116 to 137 atoms): 91 to 181 s each on 16 vCPUs (AMD EPYC).", "RPBE single point on a slab in our DFT code, with a search for lower electronic states, 4 runs (116 to 137 atoms): 90 to 161 s each on 16 vCPUs (AMD EPYC, Intel Xeon).", "rev-vdW-DF2 force constants of an adsorbate by finite differences in our DFT code, 4 runs (137 atoms): 1,383 to 2,519 s each on 16 vCPUs (AMD EPYC, Intel Xeon).", "rev-vdW-DF2 relaxation with a molecule's height held in our DFT code, with the learned potential PET-MAD choosing the steps, 2 runs (137 atoms): 352 to 471 s each on 16 vCPUs (AMD EPYC)."]}